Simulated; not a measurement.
{"formula": "Sr3Al2Ge2", "space_group": "Immm", "property": "Bader charges", "method": {"name": "r²SCAN, with Bader's analysis of the density", "program": "our DFT code", "known_error": "In our tests on over 100 crystals, our DFT code's and VASP's mean charges of an element differed by 0.01 e in the median, and by about 0.3 e at most, in perchlorates, where our DFT code's match a calculation with all the electrons."}, "notes": ["A Bader charge is not an oxidation state: in a salt it's usually smaller, and in an alloy it also counts how the atoms share the space.", "Our own script averages the atoms' charges, and gives any maximum of the density on a bond between two like atoms of a non-metal or metalloid to those atoms.", "Electrons between the atoms, as in an electride, count as an atom's unless the density has a maximum there."], "structure": {"cell": {"a": 4.235, "b": 4.871, "c": 19.232}, "sites": [["Sr", "2a", 0, 0, 0], ["Sr", "4j", 0.5, 0, 0.1844], ["Al", "4i", 0, 0, 0.4335], ["Ge", "4j", 0.5, 0, 0.3595]], "relaxed_in": "r²SCAN", "starting_structure": "a calculated one from the Materials Project"}, "values": {"mean_charges_e": {"Sr": 1.33, "Al": 0.31, "Ge": -2.3}, "mean_basin_volumes_Å3": {"Sr": 21.9, "Al": 21.9, "Ge": 44.5}}, "ground_state": {"method": "r²SCAN", "program": "our DFT code", "energy_above_hull_meV_per_atom": 0, "magnetic_order": "none"}, "run_times": {"this_property": ["Our DFT code, r²SCAN single point with Bader charges (7 atoms, 480 k-points): 10 s on 4 vCPUs (AMD EPYC)."]}}